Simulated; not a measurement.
{"formula": "Ga4AsP3", "space_group": "P-43m", "property": "point defect", "of": {"defect": "P on Ga's site"}, "method": {"name": "HSE06 supercell at one k-point, with the atoms held where r²SCAN left them after a search in PBEsol, and corrected for its size", "program": "VASP 6.6.1, with our DFT code for the band gap and the permittivities, and pydefect 0.10.1 for the correction", "known_error": "This sort of defect wasn't checked systematically, but donors' levels deeper than 0.1 eV were 0.3 eV from measured ones on average, and anion vacancies' 0.5 eV."}, "notes": ["Only the nearest neighbours are listed, so longer bonds may be left out.", "The remaining notes are on the crystal's structure and ground state.", "The gap in r²SCAN is typically 20 to 30% too narrow, by our tests."], "caution": "Some of these results are doubtful; see the notes after them.", "values": {"host_band_gap_eV": 1.94, "stable_charges": [2, 1, 0, -1], "transition_levels": [{"charges": "+2/+1", "above_valence_band_eV": 1.03, "below_conduction_band_eV": 0.91}, {"charges": "+1/0", "above_valence_band_eV": 1.18, "below_conduction_band_eV": 0.76}, {"charges": "0/-1", "above_valence_band_eV": 1.86, "below_conduction_band_eV": 0.08}]}, "structure": {"cell": {"a": 5.505}, "sites": [["Ga", "4e", 0.2542, 0.2542, 0.2542], ["As", "1a", 0, 0, 0], ["P", "3c", 0, 0.5, 0.5]], "relaxed_in": "r²SCAN", "starting_structure": "an ordered model of a disordered alloy, made by putting other elements into a structure from the Materials Project or the Crystallography Open Database and relaxing it with the learned potential PET-OMat"}, "ground_state": {"method": "r²SCAN", "program": "our DFT code", "energy_above_hull_meV_per_atom": 6, "magnetic_order": "none"}, "notes_on_the_results": {"notes": ["Charges from +2 to −2 were calculated, in a supercell of 48 atoms whose images lie 9.5 Å apart. There, at one mean-value k-point, away from Γ, VASP relaxed 18 defect structures with PBEsol, and then, with r²SCAN, the best at each charge that the defect held. A relaxation stops, often at its first step in the second functional, once it is predicted to gain under 4 meV more in the first or 8 meV in the second, and that gain is counted. One that runs out of steps may have up to 50 meV left. The size correction (after Kumagai and Oba) uses a static permittivity of 11.8.", "VASP then ran HSE06 on five of the defect's structures and on the perfect cell, with the atoms held. Those are the states that were stable in r²SCAN or might become so, and the hybrid hasn't tested any other charge. The valence-band top is the perfect cell's highest level, moved by r²SCAN's step from its k-point to the true top, and the gap of 1.9 eV is HSE06's by our DFT code.", "As the Fermi level rises through the gap, the defect's charge goes from +2 to +1, then 0, then −1. (+2/+1) lies 1.03 eV above the valence-band top and 0.91 eV below the conduction-band bottom. (+1/0) lies 1.18 eV above the valence-band top and 0.76 eV below the conduction-band bottom. (0/−1) lies 1.86 eV above the valence-band top and 0.08 eV below the conduction-band bottom.", "Counting from the valence-band top, the study from r²SCAN's energies, in the same gap, has (+2/+1) at 0.87 eV; (+1/0) at 1.19 eV; (0/−1) at 1.67 eV.", "At a charge of +2, it has 3 P at 2.26 Å and 1 As at 2.36 Å, where Ga had 3 P at 2.37 Å and 1 As at 2.42 Å. At a charge of +1, with one unpaired electron and 62% of the atoms' spin on three P, it has 3 P at 2.31 to 2.42 Å and 1 As at 2.39 Å, where Ga had 3 P at 2.37 Å and 1 As at 2.42 Å. At a charge of 0, it has 2 P at 2.23 Å and 1 As at 2.33 Å, where Ga had 3 P at 2.37 Å and 1 As at 2.42 Å, and lies 1.2 Å off the site. At a charge of −1, with one unpaired electron and 57% of the atoms' spin on two P, it has 3 P at 2.28 to 2.40 Å, where Ga had 3 P at 2.37 Å and 1 As at 2.42 Å, and lies 0.9 Å off the site.", "The charge +1 is stable by only 0.07 eV, which is within this method's error, so it may not be stable at all. The level (0/−1) lies so near the conduction-band bottom that the charge −1 may not be stable."]}, "run_times": {"this_property": ["Our DFT code, r²SCAN single point (8 atoms, 54 k-points): 8 s on 4 vCPUs (AMD EPYC).", "Our DFT code, HSE06 single point with band energies (8 atoms, 54 k-points, bands at 1 k-point): 14 s on 16 vCPUs (AMD EPYC).", "Our DFT code, r²SCAN single point with band energies (8 atoms, 108 k-points, bands at 4 k-points): 9 s on 4 vCPUs (AMD EPYC).", "Our DFT code, r²SCAN DFPT Γ-point phonons, permittivity and Born charges with their ground state (8 atoms, 5×5×5 k-mesh, 7×7×7 k-mesh for the density and further k-points of its own for the field's response): 32 s on 16 vCPUs (AMD EPYC).", "pydefect, finite-size charge corrections, 21 runs: 2 to 3 s each on 4 vCPUs, summing to 45 s.", "Its runs, timed or not, include those on the perfect crystal, and the semilocal search for the defect's structures."]}}